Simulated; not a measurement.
{"formula": "MgInGaSe4", "space_group": "I-4", "property": "second-order optical susceptibility", "method": {"name": "r²SCAN perturbation theory to third order, for the electrons at low frequency with the ions held, on the structure from r²SCAN+rVV10", "program": "The DFT code, with our own scripts for the figures over directions", "known_error": "In our tests on 17 crystals with gaps over 1.5 eV in r²SCAN, a main entry was typically 15% from the one measured with infrared light and at worst 3 times it, in NaNO₂, and small entries were far rougher."}, "notes": ["The response has local fields but no excitons, and keeps r²SCAN's own gap, which is about 2.3 eV on its k-mesh, though a mesh can miss the band edges.", "d is half of χ⁽²⁾, in Voigt's notation with x, y and z along a, b and c. Symmetry, and Kleinman's at low frequency, gives the entries that aren't listed, and all change sign in the inverted crystal.", "A powder's d is Kurtz and Perry's root mean square over orientations, which ignores phase matching. The largest d is a size, without its sign.", "Miller's ratio is the powder's d over the cube of the mean linear susceptibility.", "The remaining notes are on the crystal's structure and ground state.", "The gap in r²SCAN+rVV10 is typically 20 to 30% too narrow, by our tests."], "values": {"powder_d_pm_per_V": 20.5, "largest_d_with_pump_and_harmonic_polarised_alike_pm_per_V": 28.0, "light_polarised_for_that_d": "at θ = 55° from z and φ = 45° from x", "d_pm_per_V": {"d14": -24.3, "d31": -0.15}, "refractive_indices_for_light_polarised": {"across c": 2.39, "along c": 2.441}, "miller_ratio_pm_per_V": 0.186}, "structure": {"cell": {"a": 5.873, "c": 10.936}, "sites": [["Mg", "2a", 0, 0, 0], ["In", "2b", 0, 0, 0.5], ["Ga", "2c", 0, 0.5, 0.25], ["Se", "8g", 0.2461, 0.2509, 0.8594]], "relaxed_in": "r²SCAN+rVV10", "starting_structure": "a calculated one from the Alexandria database"}, "ground_state": {"method": "r²SCAN+rVV10", "program": "dft", "energy_above_hull_meV_per_atom": 7, "magnetic_order": "none"}, "run_times": {"this_property": ["r²SCAN DFPT Raman tensors and χ⁽²⁾ with their ground state (7 atoms, 4×4×4 k-mesh, 6×6×6 k-mesh for the density and further k-points of its own for the field's response): 4.0 min on 16 vCPUs (Intel Xeon)."]}}